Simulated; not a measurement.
{"formula": "Li2Pb2WO6", "space_group": "P-3", "property": "band gap", "method": {"name": "HSE06, without phonons or spin–orbit coupling, but for the values that name the coupling", "program": "dft", "known_error": "In our tests on 25 oxides of early transition metals to which it gave 2 to 4 eV, HSE06 missed the measured gap, mostly an edge of absorption, by 0.4 eV on average, and was usually too wide."}, "notes": ["HSE06's band edges were sought on its k-mesh, at points where the ground state's bands lie at or near their edges, and where its own levels pointed to a narrower gap. So a place that symmetry doesn't fix is usually taken from those bands, and is only rough.", "The change that spin–orbit coupling makes to the gap is from HSE06 made self-consistent with it.", "Coordinates of k are in the reciprocal axes of the conventional cell."], "structure": {"cell": {"a": 5.158, "c": 7.054}, "sites": [["Li", "2d", "1/3", "2/3", 0.0731], ["Pb", "2d", "1/3", "2/3", 0.6561], ["W", "1a", 0, 0, 0], ["O", "6g", 0.0141, 0.3135, 0.8459]], "relaxed_in": "r²SCAN+rVV10", "starting_structure": "a calculated one from the Alexandria database"}, "values": {"band_gap_eV": 2.87, "gap_type": "indirect", "valence_top_at": "Γ", "conduction_bottom_at": "near k = (0.33, 0.34, 0.08)", "least_direct_gap_eV": 3.79, "least_direct_gap_at": "near k = (0.31, 0.3, 0.1)", "band_gap_with_spin_orbit_eV": 2.8, "least_direct_gap_with_spin_orbit_eV": 3.66}, "ground_state": {"method": "r²SCAN+rVV10", "program": "dft", "energy_above_hull_meV_per_atom": 91, "band_gap_eV": 2.27, "band_gap_with_spin_orbit_eV": 2.21, "magnetic_order": "none"}, "run_times": {"this_property": ["HSE06 single point with band energies, 2 runs (11 atoms, bands at 2 k-points): 16 s (24 k-points) and 24 s (72 k-points) on 16 vCPUs (Intel Xeon).", "HSE06+SOC single point with band energies (11 atoms, 24 k-points, bands at 2 k-points): 72 s on 16 vCPUs (Intel Xeon).", "Together these used 30 vCPU-minutes."]}}